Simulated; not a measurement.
{"formula": "HfO2", "space_group": "P2_1/c", "property": "point defect", "of": {"defect": "Mn on Hf's site"}, "method": {"name": "HSE06 supercell at one k-point, with the atoms relaxed from where r²SCAN left them after a search in PBEsol, and corrected for its size", "program": "VASP 6.6.1, with our DFT code for the band gap and the permittivities, and pydefect 0.10.1 for the correction", "known_error": "Twelve levels of V to Ni in five semiconductors, none an oxide or halide, lay 0.2 eV too near the valence band on average and up to 0.75; those tests had no relaxation in the hybrid."}, "notes": ["Charges from +3 to −3 were calculated, in a supercell of 72 atoms whose images lie 9.5 Å apart. There, at one mean-value k-point, away from Γ, VASP relaxed 74 defect structures with PBEsol, and then, with r²SCAN, the best at each charge that the defect held. A relaxation stops, often at its first step in the second functional, once it is predicted to gain under 4 meV more in the first or 8 meV in the second, and that gain is counted. One that runs out of steps may have up to 50 meV left. The size correction (after Kumagai and Oba) uses a static permittivity of 15 to 20 by axis.", "Where Mn has a partly filled d or f shell, its levels are less sure, since its starting structures and spins are r²SCAN's, and a hybrid too can misplace such a shell.", "Only the nearest neighbours are listed, so longer bonds may be left out.", "The remaining notes are on the crystal's structure and ground state.", "The gap in r²SCAN is typically 20 to 30% too narrow, by our tests."], "caution": "Some of these results are doubtful; see the notes after them.", "structure": {"cell": {"a": 5.115, "b": 5.181, "c": 5.296, "beta": 99.48}, "sites": [["Hf", "4e", 0.2238, 0.0419, 0.2918], ["O", "4e", 0.0519, 0.7424, 0.5216], ["O", "4e", 0.4302, 0.1667, 0.6556]], "relaxed_in": "r²SCAN", "starting_structure": "a measured one from the Crystallography Open Database"}, "values": {"host_band_gap_eV": 5.72, "stable_charges": [0, -1, -2], "transition_levels": [{"charges": "0/-1", "above_valence_band_eV": 1.72, "below_conduction_band_eV": 3.99}, {"charges": "-1/-2", "above_valence_band_eV": 2.66, "below_conduction_band_eV": 3.06}], "capture_of_a_carrier": {"charge_before": -1, "captures": "electron", "zero_phonon_line_eV": 3.06, "relaxation_energy_eV": 1.57, "mean_phonon_energy_meV": 72, "huang_rhys_factor": 21.9, "classical_barrier_to_nonradiative_capture_eV": 0.36, "emission_peak_if_radiative_eV": 1.5, "emission_width_at_300_K_eV": 0.84}}, "ground_state": {"method": "r²SCAN", "program": "our DFT code", "energy_above_hull_meV_per_atom": 0, "magnetic_order": "none"}, "notes_on_the_results": {"notes": ["VASP then relaxed the perfect cell and five of the defect's structures in HSE06, on the same lattice. The perfect cell's atoms moved by up to 0.01 Å, which gained 0.02 eV, and the defect's structures were given the same moves beforehand. The valence-band top is the perfect cell's highest level, moved by r²SCAN's step from its k-point to the true top. The gap of 5.72 eV is HSE06's by our DFT code on r²SCAN's structure, plus the 0.03 eV by which relaxing widened it at the cell's k-point. These values leave out spin–orbit coupling, which hardly changes the ground state's gap.", "With r²SCAN, VASP also ran the states that are stable or nearly so in a larger supercell, of 144 atoms whose images lie 12.4 Å apart, but not every run there finished and came to rest. So they all keep the first cell's energies.", "As the Fermi level rises through the gap, the defect's charge goes from 0 to −1, then −2. (0/−1) lies 1.72 eV above the valence-band top and 3.99 eV below the conduction-band bottom. (−1/−2) lies 2.66 eV above the valence-band top and 3.06 eV below the conduction-band bottom. No positive state was found to be stable in the gap (though the crossing (+3/0) lies only 0.49 eV inside the valence band).", "Counting from the valence-band top, the study from r²SCAN's energies, in HSE06's gap of 5.69 eV on r²SCAN's structure, has (+3/0) unsettled at 0.11 eV; (0/−1) at 2.28 eV; (−1/−2) at 2.99 eV. Not all of that study's levels are settled.", "At a charge of 0, with three unpaired electrons and 92% of the atoms' spin on one Mn, it has 6 O at 1.84 to 2.17 Å, where Hf had 7 O at 2.04 to 2.25 Å, and lies 0.3 Å off the site. At a charge of −1, with four unpaired electrons and 95% of the atoms' spin on one Mn, it has 6 O at 1.87 to 2.26 Å, where Hf had 7 O at 2.04 to 2.25 Å, and lies 0.3 Å off the site. At a charge of −2, with five unpaired electrons and 96% of the atoms' spin on one Mn, it has 7 O at 2.08 to 2.46 Å, where Hf had 7 O at 2.04 to 2.25 Å.", "The defect's own relaxation in HSE06 gained 0.19 eV at +3, 0.01 eV at 0, 0.01 eV at −1, 0.02 eV at −2 and 0.45 eV at −3.", "At a charge of −1 the defect can capture an electron from the conduction-band bottom, which frees 3.06 eV. The atoms then move, by 2.8 amu^½ Å in mass-weighted distance, and give 1.57 eV to phonons, so the emission peaks at 1.50 eV. Of that relaxation, 0.37 eV is the correction for the cell's size, mostly for the ions' polarisation beyond it. The motion and its forces are only those within the cell. By the forces that set off that motion, the phonons' mean energy is 72 meV, and so the Huang–Rhys factor is 22. That makes the band 0.79 eV wide at half its height in the cold, and 0.84 eV at 300 K. The two states' parabolas cross 0.36 eV up, which is the classical barrier to capture without light. Any error in HSE06's gap passes into these energies. Stiff modes rule the phonons' mean energy, so the Huang–Rhys factor is a lower bound. This isn't the light of a transition within Mn's own d or f shells, which wasn't calculated. In our one test, HSE06 put the emission of C in GaN 0.6 eV too low.", "HSE06 often makes so wide a gap too narrow, by a few tenths of an eV or, in the widest, by over 2 eV, so levels may lie further from one edge or both than is given, and one just inside the true gap may be missed."]}, "run_times": {"this_property": ["Our DFT code, r²SCAN single point (12 atoms, 72 k-points): 15 s on 4 vCPUs (Intel Xeon).", "Our DFT code, HSE06 single point with band energies (12 atoms, 40 k-points, bands at 5 k-points): 63 s on 16 vCPUs (Intel Xeon).", "Our DFT code, r²SCAN single point with band energies (12 atoms, 126 k-points, bands at 4 k-points): 15 s on 4 vCPUs (Intel Xeon).", "Our DFT code, r²SCAN DFPT Γ-point phonons, permittivity and Born charges with their ground state (12 atoms, 72 k-points, further k-points of its own for the field's response): 29 s on 16 vCPUs (Intel Xeon).", "pydefect, finite-size charge corrections, 82 runs: 2 to 4 s each on 4 vCPUs, summing to 3.1 min.", "Its runs, timed or not, include those on the perfect crystal, and the semilocal search for the defect's structures."]}}